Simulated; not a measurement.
{"formula": "YNi2PaO6", "space_group": "P2_1/c", "property": "relaxed structure and formation energy", "method": {"name": "r²SCAN+U (U = 2.4 eV on Ni)", "program": "dft", "known_error": "On oxides and halides with a U in our tests, it missed measured formation enthalpies by 0.03 eV per atom and volumes by 1% on average."}, "notes": ["A learned potential took the relaxation's first steps, and DFT finished it. No distortion of lower symmetry was looked for, except any that an order of spins or orbitals brings, so the crystal may be unstable against one.", "The values with spin–orbit coupling rest on a further run, with no atom moved and the spins started along c. All the others leave it out. With Pa to Cm we haven't tested the coupling's effect on the formation energy against measurement, and it can differ much between functionals and between programs.", "The hull is built from a list of measured and predicted phases of these elements, in the same method. Most of those were relaxed by a learned potential and then loosely by DFT, which in a few left the potential's cell as it was.", "The energies of the metals with a U, and of O₂, F₂ and Cl₂, each have a shift that is fitted to measured formation enthalpies.", "A label such as O1 counts that element's sites, in the structure's order.", "Our list of phases has no other structure of this formula, so none was compared.", "Few compounds of Pa have been made, so a missing competing phase is likelier than usual.", "Protactinium has no stable isotope, so this crystal is radioactive.", "In our tests on oxides of divalent Mn or Ni, the gap in r²SCAN with a U was mostly too narrow, by up to 1.8 eV.", "r²SCAN+U can choose the wrong magnetic order, or give one to a crystal that really has none."], "caution": "Some of these results are doubtful; see the notes after them.", "values": {"formation_energy_eV_per_atom": -2.697, "energy_above_hull_meV_per_atom": 267, "band_gap_eV": 3.09, "gap_is_direct": true, "least_direct_gap_eV": 3.09, "density_g_per_cm3": 7.0, "volume_Å3_per_atom": 12.66, "magnetic_order": "antiferromagnetic", "kind_of_order_is_decided_in_this_method": true, "net_moment_μB_per_formula_unit": 0.0, "formation_energy_with_spin_orbit_eV_per_atom": -2.709, "band_gap_with_spin_orbit_eV": 3.01, "dimensions_of_bonding": 3, "is_polar": false, "nearest_neighbours_Å": {"Ni–O": 1.97, "Pa–O": 2.13, "Y–O": 2.22}, "neighbours": {"Y": "6 O (2 at 2.22, 2 at 2.27 and 2 at 2.34 Å) [YO₆ octahedron, angles 83 to 97°]", "Ni": "4 O (2 at 1.97, 1 at 2.02 and 1 at 2.09 Å) [NiO₄, with angles of 89 to 132°]", "Pa": "6 O (2 at 2.13, 2 at 2.14 and 2 at 2.32 Å) [PaO₆ octahedron, angles 84 to 96°]", "O1": "2 Ni at 2.02 and 2.09 Å (135° apart), 1 Pa at 2.32 Å and 1 Y at 2.34 Å", "O2": "1 Ni at 1.97 Å, 1 Pa at 2.14 Å and 1 Y at 2.22 Å", "O3": "1 Ni at 1.97 Å, 1 Pa at 2.13 Å and 1 Y at 2.27 Å"}, "shortest_distances_of_other_pairs_Å": {"Y–Ni": 3.36, "Ni–Pa": 3.37, "Ni–Ni": 3.79, "Y–Pa": 3.91}, "lowest_mixture_of_other_formulas": [{"formula": "YPaO4", "space_group": "I4_1/amd", "share_of_atoms": 0.6, "formation_energy_eV_per_atom": -4.118, "structure_is_from": "the Materials Project"}, {"formula": "NiO", "space_group": "Fm-3m", "share_of_atoms": 0.4, "formation_energy_eV_per_atom": -1.234, "structure_is_from": "the Materials Project"}], "energy_above_that_mixture_meV_per_atom": 267}, "structure": {"cell": {"a": 5.481, "b": 5.587, "c": 9.873, "beta": 123.13}, "sites": [["Y", "2a", 0, 0, 0], ["Ni", "4e", 0.2322, 0.0228, 0.7482], ["Pa", "2d", 0.5, 0, 0.5], ["O", "4e", 0.1051, 0.127, 0.2527], ["O", "4e", 0.2452, 0.6575, 0.0811], ["O", "4e", 0.4375, 0.1711, 0.0856]], "relaxed_in": "r²SCAN+U (U = 2.4 eV on Ni)", "before_relaxation": {"source": "a calculated one from the Alexandria database", "space_group": "P2_1/c", "cell": {"a": 5.538, "b": 5.623, "c": 9.95, "beta": 123.21}, "sites": [["Y", "2a", 0, 0, 0], ["Ni", "4e", 0.2303, 0.0223, 0.7473], ["Pa", "2d", 0.5, 0, 0.5], ["O", "4e", 0.1082, 0.1236, 0.2535], ["O", "4e", 0.2447, 0.6567, 0.0794], ["O", "4e", 0.4373, 0.1714, 0.0854]]}}, "notes_on_the_results": {"notes": ["Through its 6 O, Y shares corners with 8 Ni and 6 Pa. Through its 4 O, Ni shares corners with 4 Y, 2 Ni (Ni–O–Ni 135°) and 4 Pa. Through its 6 O, Pa shares corners with 6 Y and 8 Ni.", "The formation energy is relative to hcp Y (ferromagnetic in r²SCAN, unlike the real metal; the moments lower that metal by about 40 meV per Y atom), Ni's fitted energy, tetragonal Pa and O₂'s fitted energy.", "Occupations of the d shells' natural orbitals, out of 1 for each spin, with U = 2.4 eV on Ni: Ni, majority 1.00 × 2, 0.99 × 3 and minority 0.99 × 3, 0.14, 0.13.", "The electrons with a U may settle in several states, and this is the lowest that a search found in this cell.", "The band gap is direct, at the zone-boundary point k = (0.5, 0, 0). Here k is in the reciprocal axes of the conventional cell."]}, "run_times": {"relaxation_and_ground_state": ["The learned potential PET-OMat, first guess at the structure, which DFT may not use (20 atoms): 8 s on 4 vCPUs (AMD EPYC).", "r²SCAN+U single point, 11 runs (20 atoms): from 48 s (24 k-points, spin-polarised, light settings) to 2.4 min (36 k-points, spin-polarised) on 4 vCPUs (Intel Xeon), summing to 15 min.", "r²SCAN+U single point, 13 runs: from 11 s (20 atoms, 36 k-points, spin-polarised, light settings) to 2.0 min (20 atoms, 150 k-points, spin-polarised) on 16 vCPUs, summing to 9.5 min.", "r²SCAN+U search for the lowest filling of the orbitals, 2 runs (20 atoms, 12 k-points, spin-polarised, light settings): 49 s to 3.2 min each on 4 vCPUs (Intel Xeon).", "r²SCAN+U relaxation (20 atoms, 36 k-points, spin-polarised, 7 steps): 2.0 min on 16 vCPUs (Intel Xeon).", "r²SCAN+U single point with band energies, 3 runs (20 atoms, 150 k-points, spin-polarised): from 51 s (bands at 31 k-points) to 2.9 min (bands at 93 k-points) on 16 vCPUs, summing to 5.5 min.", "r²SCAN+U single point with band energies (20 atoms, 24 k-points, bands at 12 k-points, spin-polarised): 2.5 min on 4 vCPUs (Intel Xeon).", "r²SCAN+U+SOC single point with band energies (20 atoms, 24 k-points, bands at 12 k-points): 4.4 min on 16 vCPUs (Intel Xeon).", "Together these used 7.1 vCPU-hours."]}}